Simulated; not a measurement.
{"property": "migration barrier of a dopant or an impurity", "host": "Ir", "host_structure": "fcc", "guest": "In", "defect": "In on a site of Ir, paired with a vacancy of Ir", "definition": "The highest point of the lowest path that was found on which the guest can travel without end in at least one direction, counted from the defect's lowest form (a form is a relaxed local minimum). As for diffusion in equilibrium, the path needn't pass through that form, though a guest that starts there has to get out of it first. Only paths on which the vacancy stays within 3.9 Å of the guest's site count, so the path has any way that the vacancy needs round the guest as well as their exchange. It leaves out the energy to form the vacancy.", "method": "Plane-wave PAW DFT in our DFT code, on the host's r²SCAN lattice, with the supercell fixed and all atoms free. Forms were relaxed from many starts and joined by climbing-image elastic bands, in r²SCAN at 420 eV, in 108 sites with 2×2×2 k-points. In all it took 7 relaxations and 9 bands in r²SCAN. r²SCAN's barrier is from single points on the deciding structures, at 520 eV with 4×4×4 k-points. It has no spin polarisation. There is no zero-point, thermal, spin–orbit or added dispersion term.", "known_errors": "r²SCAN missed 10 measured activation energies of solutes in Cu and Al by 0.23 eV on average (at worst 0.56 too low). No other host was checked. The search can miss a lower form or path. A second one, with other random starts and twice the effort, moved 3 of 97 barriers by over 0.1 eV. VASP, on the same structures, came within 0.02 eV of 18 r²SCAN barriers of closed-shell defects in hosts with a gap, on average, and 0.11 at worst.", "migration_barrier_eV": {"r2SCAN": 2.83}, "r2SCAN_barrier_is_for_travel": "in all three dimensions", "highest_hop_in_which_the_guest_moves": {"top_over_the_lowest_form_eV": {"r2SCAN": 0.8}, "top_over_its_own_lower_end_in_r2SCAN_as_relaxed_eV": 0.87}, "diffusion_by_thermal_vacancies": {"about": "The activation energy is the formation energy, less the binding (positive if they attract), plus the migration barrier, all in r²SCAN.", "r2SCAN_vacancy_formation_eV": 1.58, "r2SCAN_binding_of_the_lowest_pair_eV": 0.33, "r2SCAN_activation_energy_eV": 4.08}, "directions": {"about": "These are r²SCAN's as relaxed, and those by extent count from form A. Directions and planes are in the conventional cell, and stand for their equivalents, which together may span more dimensions than one path does. All but the lowest had a lighter search, and so are upper bounds.", "r2SCAN_barriers_by_extent_of_travel_eV": {"in all three dimensions": 2.95}}, "path": {"about": "Structures and energies here are r²SCAN's as relaxed, before the final single points, and energies count from form A. A letter stands for all of a form's copies by symmetry, and a hop may be taken either way. Up to five of the lowest forms are listed, with those on the path. Other atoms than those named may lie well off their sites.", "forms": {"A": {"r2SCAN_energy_eV": 0.0, "is": "In on a site of Ir, with a site of Ir empty 2.7 Å from its own. Nearest to the guest are 11 Ir at 2.70 to 2.92 Å."}, "B": {"r2SCAN_energy_eV": 0.52, "is": "In on a site of Ir, with a site of Ir empty 3.8 Å from its own. Nearest to the guest are 12 Ir at 2.76 to 2.78 Å."}}, "hops": [{"hop": 1, "between": ["A", "B"], "largest_moves": "Ir by 2.6 Å", "r2SCAN_energies_along_it_eV": [0.0, 0.52, 2.23, 2.95, 2.52, 1.78, 1.0, 0.52], "is_the_highest": true}, {"hop": 2, "between": ["A", "A"], "largest_moves": "In by 2.3 Å", "r2SCAN_energies_along_it_eV": [0.0, 0.24, 0.71, 0.87, 0.68, 0.26, 0.0]}], "a_sequence_of_hops_that_repeats": [1, 1, 2], "at_the_highest_saddle": "Nearest to the guest are 12 Ir at 2.72 to 2.98 Å."}, "r2SCAN_as_relaxed_by_sites_in_the_supercell_eV": {"108": 2.95}, "structures": {"about": "The cells are the host's r²SCAN ones. The atoms are those within 4.5 Å of the guest, in Å from it, as r²SCAN relaxed them. The saddle needn't lie beside the lowest form.", "space_group": "Fm-3m (225)", "conventional_cell_ang": [[3.844, 0.0, 0.0], [0.0, 3.844, 0.0], [0.0, 0.0, 3.844]], "supercell_ang": [[0.0, 0.0, 11.533], [11.533, 0.0, 0.0], [0.0, 11.533, 0.0]], "lowest_form": ["In 0.00 0.00 0.00", "Ir 1.83 -0.13 1.98", "Ir 1.83 -0.13 -1.98", "Ir -0.13 1.83 -1.98", "Ir -0.13 1.83 1.98", "Ir 1.82 -2.07 0.00", "Ir -2.07 1.82 0.00", "Ir -0.14 -2.08 -1.94", "Ir -0.14 -2.08 1.94", "Ir -2.08 -0.14 -1.94", "Ir -2.08 -0.14 1.94", "Ir -2.07 -2.07 0.00", "Ir 3.67 -0.11 0.00", "Ir -0.11 3.67 0.00", "Ir -0.14 -0.14 3.83", "Ir -0.14 -0.14 -3.83", "Ir -0.14 -3.97 0.00", "Ir -3.97 -0.14 0.00"], "highest_saddle": ["In 0.00 0.00 0.00", "Ir -0.10 1.86 -1.98", "Ir -0.10 1.86 1.98", "Ir 1.91 -1.99 0.00", "Ir -2.04 1.86 0.00", "Ir 1.84 -0.12 -2.05", "Ir 1.84 -0.12 2.05", "Ir -0.09 -2.04 -1.94", "Ir -0.09 -2.04 1.94", "Ir -2.05 -0.11 -1.94", "Ir -2.05 -0.11 1.94", "Ir -2.04 -2.05 0.00", "Ir 2.81 0.99 0.00", "Ir -0.08 3.71 0.00", "Ir -0.11 -0.11 -3.84", "Ir -0.11 -0.11 3.84", "Ir -0.09 -3.93 0.00", "Ir -3.96 -0.11 0.00"]}, "warnings_in_any_run_including_those_set_aside": {"cutoff_below_recommended": "The cutoff of 420 eV is below the recommended 500 eV."}, "run_times": ["a stretch of the search, which is many r²SCAN relaxations and elastic bands, in our DFT code, 2 runs (107 atoms): 1,612 to 6,363 s each on 16 vCPUs (AMD EPYC).", "r²SCAN single point, at the higher cutoff and on the finer mesh, in our DFT code, 4 runs (107 atoms): 347 to 476 s each on 16 vCPUs (AMD EPYC).", "r²SCAN relaxation and single point of a cell without the pair, in our DFT code, 3 runs (107 to 108 atoms): 443 to 623 s each on 16 vCPUs (AMD EPYC)."]}